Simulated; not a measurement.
{"formula": "LaNb2Al4", "space_group": "I4/mmm", "property": "orbital make-up of the electronic states", "method": {"name": "r²SCAN, with Löwdin's projections of the states", "program": "our DFT code", "known_error": "In our tests on 61 crystals, our DFT code and VASP agreed within 0.05 eV on a centre and 1 point on a share nine times in ten, but another choice of orbitals often changes a share by 10 to 60% of itself, and typically moves a centre by 0.1 eV, or by 0.3 for an early metal's d and 0.7 for a metal's p."}, "notes": ["Our DFT code projects the states on free atoms' orbitals, made orthogonal by Löwdin's method, and our own script averages over energy, so counts and shares are approximate.", "A shell's centre is the mean energy of the middle 80% of its filled states, over all its element's atoms, and its marks are the means around their 10% and 90% points. Its count includes its share of the bonds, so a formally empty shell has one too.", "Energies are from the Fermi level, and states are counted down to −12 eV, or −17 for La 5d, Nb 4d and Al 3p. A shell may have gaps between its marks, so its centre is a mean and needn't be a level. Weight in a distant band can pull a mark far out, and the centre too.", "Densities of states are of both spins, and are converged to about 5%, except beside narrow peaks and in dips. Those at the Fermi level are averaged over about 0.1 eV, so beside a steep edge they take in its tail.", "The rest of the states lies in shells that aren't named, such as most elements' outer s, or in no orbital, as between the atoms. Most metals' empty p shells aren't projected on, so their neighbours' counts and shares take in part of that weight.", "The d shell of La is wide enough to take in part of the neighbours' states, so its weight in the filled states and at the Fermi level can be too high.", "The f shell of La is empty in the free atom, so its count is mixed in from other states, and its weight in the filled states and at the Fermi level depends much on the projection."], "structure": {"cell": {"a": 7.046, "c": 5.469}, "sites": [["La", "2a", 0, 0, 0], ["Nb", "4d", 0, 0.5, 0.25], ["Al", "8h", 0.308, 0.308, 0]], "relaxed_in": "r²SCAN", "starting_structure": "a calculated one from the Alexandria database"}, "values": {"filled_shells": {"La 5d": {"electrons_per_atom": 2.4, "centre_eV": -2.15, "lower_mark_eV": -5.8, "upper_mark_eV": -0.2}, "La 4f": {"electrons_per_atom": 0.1, "centre_eV": -1.51, "lower_mark_eV": -4.0, "upper_mark_eV": -0.1}, "Nb 4d": {"electrons_per_atom": 4.4, "centre_eV": -1.68, "lower_mark_eV": -4.3, "upper_mark_eV": -0.3}, "Al 3p": {"electrons_per_atom": 2.1, "centre_eV": -2.68, "lower_mark_eV": -6.8, "upper_mark_eV": -0.6}}, "states_at_the_fermi_level_per_eV_per_atom": 0.89, "mean_states_per_eV_per_atom_in_ranges_from_the_fermi_level": {"−1.5 to 0 eV": 0.82, "−0.3 to 0 eV": 1.02, "0 to 0.3 eV": 0.42, "0 to 1.5 eV": 0.51}, "shares_at_the_fermi_level_percent": {"Nb 4d": 46, "Al 3p": 27, "La 5d": 14, "La 4f": 1, "the rest": 12}, "states_at_the_fermi_level_per_eV_per_atom_of_its_element": {"La 5d": 0.89, "La 4f": 0.091, "Nb 4d": 1.43, "Al 3p": 0.42}}, "ground_state": {"method": "r²SCAN", "program": "our DFT code", "energy_above_hull_meV_per_atom": 64, "magnetic_order": "none"}, "notes_on_the_results": {"notes": ["Within 1.5 eV of the Fermi level the density of states, per eV and atom and averaged over about 0.1 eV, is highest (1.09) at −0.05 eV. It stays above half of that from −2.08 to +0.13 eV, which reaches beyond those 1.5 eV. Within 1.5 eV of the Fermi level it is lowest (0.21) at +0.25 eV."]}, "run_times": {"this_property": ["Our DFT code, r²SCAN single point with density of states (7 atoms, 8×8×8 k-mesh, 15×15×15 k-mesh for the density of states): 24 s on 16 vCPUs (Intel Xeon)."]}}